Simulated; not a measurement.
{"formula": "NdGaO3", "space_group": "Pnma", "property": "relaxed structure and ground state", "method": {"name": "LAK", "program": "VASP 6.6.1", "in_general": "The crystal is relaxed with density functional theory in VASP, a plane-wave PAW code, using LAK, a meta-GGA functional, with spin. DFT starts from a learned potential's guess (PET-MAD or PET-OMat) where that lies near the starting structure, and from the starting structure too where the guess goes far. A few collinear magnetic orders are tried wherever a moment survives, and the relaxation keeps the starting symmetry unless such an order lowers it. All this is at 0 K, for perfectly ordered crystals, without zero-point energy, spin–orbit coupling, a Hubbard U or long-range dispersion forces. VASP gives the energies, forces and stresses, and our own optimiser moves the atoms and the cell, with the stress corrected for the finite cutoff.", "caveats": ["Holding 4f in the core can leave false steps in formation energy against La and Lu, which keep it in the valence. We haven't measured them in LAK. A frozen 4f shell overstates the lanthanides' contraction. In our r²SCAN tests against measured cells, insulators' volumes were typically 2% too large with Pr or Nd and 1 to 2% too small with Dy to Tm, against 0.5% too large with Y, La or Lu.", "Our PAW files hold the 4f electrons of Nd in the core, as those of a trivalent ion, so its 4f moments and levels are left out unless a method treats that shell by name."]}, "notes": ["Nd is calculated as trivalent, with its 4f electrons held in the core, so their moment and levels are left out.", "Holding 4f in the core can leave false steps in formation energy against La and Lu, which keep it in the valence. We haven't measured them in LAK. A frozen 4f shell overstates the lanthanides' contraction. In our r²SCAN tests against measured cells, insulators' volumes were typically 2% too large with Pr or Nd and 1 to 2% too small with Dy to Tm, against 0.5% too large with Y, La or Lu."], "values": {"volume_Å3_per_atom": 11.92, "density_g_per_cm3": 7.3, "formation_energy_eV_per_atom": -2.932, "band_gap_eV": 4.53, "least_direct_gap_eV": 4.65, "magnetic_order_without_4f_moments": "none"}, "structure": {"cell": {"a": 5.576, "b": 7.802, "c": 5.481}, "sites": [["Nd", "4c", 0.045, 0.25, 0.4893], ["Ga", "4a", 0, 0, 0], ["O", "4c", 0.4802, 0.25, 0.5827], ["O", "8d", 0.2097, 0.5441, 0.7106]], "relaxed_in": "LAK", "starting_structure": "a measured one from the Crystallography Open Database", "before_relaxation": {"space_group": "Pnma", "cell": {"a": 5.495, "b": 7.687, "c": 5.418}, "sites": [["Nd", "4c", 0.0427, 0.25, 0.4909], ["Ga", "4a", 0, 0, 0], ["O", "4c", 0.4819, 0.25, 0.5803], ["O", "8d", 0.2092, 0.5426, 0.7098]]}}, "measured": ["Measured at an unlisted temperature: a = 5.495 Å, b = 7.687 Å and c = 5.418 Å (Vasylechko et al., Journal of Alloys and Compounds 297, 46, 2000; COD 1522094). The relaxed volume is 4.2% larger. In the measured cell, the relaxed fractional coordinates put every atom within 0.02 Å of its measured place."], "notes_on_the_results": {"notes": ["Relaxed NdGaO₃: space group Pnma, 20 atoms in the primitive cell, 11.92 Å³ per atom, 7.30 g/cm³", "Neighbours: Nd has 8 O at 2.37 to 2.75 Å [2 more O at 3.16 to 3.19 Å]. Ga has 6 O (2 at 2.00, 2 at 2.01 and 2 at 2.02 Å) [GaO₆ octahedron]. O1 has 2 Ga at 2.01 Å (153° apart) and 2 Nd at 2.37 and 2.48 Å. O2 has 2 Ga at 2.00 and 2.02 Å (153° apart) and 3 Nd (1 at 2.41, 1 at 2.60 and 1 at 2.75 Å). The shortest Nd–Ga distance is 3.20 Å, Nd–Nd 3.83 Å and Ga–Ga 3.90 Å.", "Formation energy: −2.932 eV per atom, from double hcp Nd (space group P6_3/mmc, with weak antiferromagnetic 5d moments in LAK), α-Ga (space group Cmce) and O₂ molecules.", "Magnetism: no moments survive from a start with parallel spins. Nd's 4f moment is left out, since its 4f electrons are held in the core.", "Band gap (LAK): 4.53 eV, indirect, from the zone-boundary point k = (0.5, 0, 0.5) to Γ. The least direct gap is 4.65 eV, at Γ. Here k is in the reciprocal axes of the conventional cell."]}, "run_times": {"this_calculation": ["The learned potential PET-OMat, first guess at the structure, which DFT may not use (20 atoms): 8 s on 4 vCPUs (AMD EPYC).", "VASP, LAK single point (20 atoms, 24 k-points, spin-polarised, light settings): 7.0 min on 4 vCPUs (AMD EPYC).", "VASP, LAK single point (20 atoms, 96 k-points): 5.9 min on 16 vCPUs (Intel Xeon).", "The learned potential PET-OMat, finite-difference Hessian to precondition DFT's relaxation (20 atoms): 11 s on 4 vCPUs (Intel Xeon).", "VASP, LAK relaxation (20 atoms, 24 k-points, 4 steps): 8.7 min on 16 vCPUs (AMD EPYC).", "VASP, LAK single point with band energies (20 atoms, 36 k-points, bands at 78 k-points): 12 min on 16 vCPUs (Intel Xeon).", "Together these used 7.7 vCPU-hours."]}}